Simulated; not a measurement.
{"formula": "Mn2(AsO4)(OH)", "space_group": "Pnnm", "property": "relaxed structure and formation energy", "method": {"name": "r²SCAN+U (U = 1.7 eV on Mn)", "program": "dft", "known_error": "On oxides and halides with a U in our tests, it missed measured formation enthalpies by 0.03 eV per atom and volumes by 1% on average. Its competing phases and elements may have used any of our builds. Put on one zero, their energies agreed within 0.13 meV per atom in nine of ten, but about one magnetic run in fifty ended in another state."}, "notes": ["The hull is built from a list of measured and predicted phases of these elements, in the same method. Most of those were relaxed by a learned potential and then loosely by DFT, which in a few left the potential's cell as it was.", "The energies of the metals with a U, and of O₂, F₂ and Cl₂, each have a shift that is fitted to measured formation enthalpies.", "A label such as Mn1 counts that element's sites, in the structure's order.", "Our list of phases has no other structure of this formula, so none was compared.", "Its gap is called direct or indirect in the zone of the magnetic cell, which is twice as large as the crystal's primitive cell and folds its bands.", "In our tests on oxides of divalent Mn or Ni, the gap in r²SCAN with a U was mostly too narrow, by up to 1.8 eV.", "r²SCAN+U can choose the wrong magnetic order, or give one to a crystal that really has none."], "caution": "Some of these results are doubtful; see the notes after them.", "values": {"formation_energy_eV_per_atom": -1.752, "energy_above_hull_meV_per_atom": 0, "band_gap_eV": 2.13, "gap_is_direct": true, "least_direct_gap_eV": 2.13, "density_g_per_cm3": 3.74, "volume_Å3_per_atom": 13.1, "magnetic_order": "antiferromagnetic", "kind_of_order_is_decided_in_this_method": true, "net_moment_μB_per_formula_unit": 0.0, "dimensions_of_bonding": 3, "is_polar": false, "nearest_neighbours_Å": {"H–O": 0.97, "As–O": 1.69, "Mn–O": 2.1}, "neighbours": {"Mn1": "6 O (2 at 2.16, 2 at 2.17 and 2 at 2.29 Å) [MnO₆ octahedron, angles 81 to 96°]", "Mn2": "5 O (1 at 2.10, 1 at 2.11 and 3 at 2.13 Å) [MnO₅ trigonal bipyramid]", "H": "1 O at 0.97 Å, facing 2 O at 2.38 Å (O–H···O 111°)", "As": "4 O (1 at 1.69 and 3 at 1.70 Å) [AsO₄ tetrahedron, angles 105 to 113°]", "O1, O3 and O4": "1 As at 1.69 to 1.70 Å and 2 Mn at 2.11 to 2.29 Å", "O2": "1 H at 0.97 Å and 3 Mn (1 at 2.10 and 2 at 2.16 Å)"}, "shortest_distances_of_other_pairs_Å": {"Mn–Mn": 3.14}, "lowest_mixture_of_other_formulas": [{"formula": "Mn3(AsO4)(OH)4", "space_group": "Pnma", "share_of_atoms": 0.444, "formation_energy_eV_per_atom": -1.621, "structure_is_from": "the Materials Project"}, {"formula": "Mn3(AsO4)2", "space_group": "P2_1/c", "share_of_atoms": 0.361, "formation_energy_eV_per_atom": -1.819}, {"formula": "Mn3O4", "space_group": "I4_1/amd", "share_of_atoms": 0.097, "formation_energy_eV_per_atom": -2.061}, {"formula": "MnAs2O4", "space_group": "C2", "share_of_atoms": 0.097, "formation_energy_eV_per_atom": -1.586, "structure_is_from": "our own calculations"}], "energy_above_that_mixture_meV_per_atom": -20}, "measured": ["Measured at an unlisted temperature: a = 8.548 Å, b = 8.721 Å and c = 6.296 Å (Yang et al., Acta Crystallographica E, 2011; COD 2232985). The relaxed volume is 0.5% larger. In the measured cell, the relaxed fractional coordinates put every atom but H within 0.03 Å of its measured place, and every H within 0.21 Å. A measured place of H is often rough, above all where it was found with X-rays, which hardly see H and put it too near the atom that it is bonded to.", "Measured: density 3.76 g/cm³ (eveite, specific gravity of mineral).", "Measured: density 3.73 g/cm³ (eveite, X-ray density).", "Measured: volume 13.04 Å³/atom (293 K, diffraction)."], "structure": {"cell": {"a": 8.536, "b": 8.728, "c": 6.33}, "sites": [["Mn", "4e", 0, 0, 0.2481], ["Mn", "4g", 0.1422, 0.3672, 0], ["H", "4g", 0.2168, 0.0827, 0], ["As", "4g", 0.2452, 0.7451, 0], ["O", "4g", 0.1043, 0.609, 0], ["O", "4g", 0.1136, 0.128, 0], ["O", "4g", 0.4172, 0.6471, 0], ["O", "8h", 0.2249, 0.8592, 0.2154]], "relaxed_in": "r²SCAN+U (U = 1.7 eV on Mn)", "before_relaxation": {"source": "a measured one from the Crystallography Open Database", "space_group": "Pnnm", "cell": {"a": 8.548, "b": 8.721, "c": 6.296}, "sites": [["Mn", "4e", 0, 0, 0.2472], ["Mn", "4g", 0.1416, 0.3663, 0], ["H", "4g", 0.213, 0.106, 0], ["As", "4g", 0.2433, 0.7433, 0], ["O", "4g", 0.1033, 0.6078, 0], ["O", "4g", 0.1126, 0.1274, 0], ["O", "4g", 0.4144, 0.6455, 0], ["O", "8h", 0.2231, 0.8566, 0.2163]]}}, "notes_on_the_results": {"notes": ["DFT reaches this structure both by itself and after a learned potential has taken the relaxation's first steps. No distortion of lower symmetry was looked for, except any that an order of spins or orbitals brings, so the crystal may be unstable against one.", "Through its 6 O, Mn1 shares edges with 2 Mn, and corners with 4 Mn (Mn–O–Mn 111 to 124°) and 4 As. Through its 5 O, Mn2 shares an edge with 1 Mn, and corners with 4 Mn (Mn–O–Mn 111 to 124°) and 4 As. Through its 4 O, As shares corners with 8 Mn.", "The formation energy is relative to Mn's fitted energy, H₂ molecules, black As (not its usual form) and O₂'s fitted energy.", "The relaxed crystal is itself among the listed phases, one from the Materials Project, and the Materials Project or the COD lists a sample in its space group.", "In rougher runs, whose k-points may differ, another magnetic order lies only 3.0 meV per Mn above the one that is given, and has a gap in r²SCAN+U that is about 0.3 eV narrower.", "Occupations of the d shells' natural orbitals, out of 1 for each spin, with U = 1.7 eV on Mn: Mn1, majority 1.00 × 3, 0.99 × 2 and minority 0.10, 0.07, 0.03, 0.02 × 2; Mn2, majority 1.00 × 2, 0.99 × 3 and minority 0.10, 0.05 × 2, 0.03, 0.02."]}, "run_times": {"relaxation_and_ground_state": ["The learned potential PET-OMat, first guess at the structure, which DFT may not use (36 atoms): 11 s on 4 vCPUs (AMD EPYC).", "r²SCAN+U single point, 52 runs (spin-polarised): from 11 s (36 atoms, 24 k-points, light settings) to 68 s (72 atoms, 48 k-points) on 16 vCPUs (AMD EPYC), summing to 17 min.", "r²SCAN+U relaxation, 2 runs (36 atoms, spin-polarised, 6 steps): 25 s (16 k-points) and 28 s (24 k-points) on 16 vCPUs (AMD EPYC).", "r²SCAN+U single point with band energies, 2 runs (72 atoms, 48 k-points, spin-polarised): 72 s (bands at 28 k-points) and 2.8 min (bands at 80 k-points) on 16 vCPUs (AMD EPYC).", "Together these used 5.9 vCPU-hours."]}}